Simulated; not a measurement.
{"formula": "Ag5Zn4In", "space_group": "P4/mmm", "property": "orbital make-up of the electronic states", "method": {"name": "r²SCAN, with Löwdin's projections of the states", "program": "our DFT code", "known_error": "In our tests on 61 crystals, our DFT code and VASP agreed within 0.05 eV on a centre and 1 point on a share nine times in ten, but another choice of orbitals often changes a share by 10 to 60% of itself, and typically moves a centre by 0.1 eV, or by 0.3 for an early metal's d and 0.7 for a metal's p."}, "notes": ["Our DFT code projects the states on free atoms' orbitals, made orthogonal by Löwdin's method, and our own script averages over energy, so counts and shares are approximate.", "A shell's centre is the mean energy of the middle 80% of its filled states, over all its element's atoms, and its marks are the means around their 10% and 90% points. Its count includes its share of the bonds, so a formally empty shell has one too.", "In our tests against measurement (in arXiv:1505.05245 and arXiv:2007.11150), r²SCAN put the d states of Zn and Cd 1.6 to 3.2 eV too high.", "Energies are from the Fermi level, and states are counted down to −12 eV, or −17 for Zn 3d, In 5s and In 5p. A shell may have gaps between its marks, so its centre is a mean and needn't be a level. Weight in a distant band can pull a mark far out, and the centre too.", "Densities of states are of both spins, and are converged to about 5%, except beside narrow peaks and in dips. Those at the Fermi level are averaged over about 0.1 eV, so beside a steep edge they take in its tail.", "These states are calculated without spin–orbit coupling, which would split In 5p."], "caution": "Some of these results are doubtful; see the notes after them.", "structure": {"cell": {"a": 3.194, "c": 16.088}, "sites": [["Ag", "1a", 0, 0, 0], ["Ag", "2g", 0, 0, 0.1898], ["Ag", "2g", 0, 0, 0.378], ["Zn", "2h", 0.5, 0.5, 0.0942], ["Zn", "2h", 0.5, 0.5, 0.2824], ["In", "1d", 0.5, 0.5, 0.5]], "relaxed_in": "r²SCAN", "starting_structure": "a calculated one, made by putting other elements into a structure from the Materials Project or the Crystallography Open Database and relaxing it with the learned potential PET-OMat"}, "values": {"filled_shells": {"Ag 4d": {"electrons_per_atom": 9.8, "centre_eV": -5.46, "lower_mark_eV": -6.9, "upper_mark_eV": -4.5}, "Zn 3d": {"electrons_per_atom": 10.0, "centre_eV": -7.9, "lower_mark_eV": -8.2, "upper_mark_eV": -7.0}, "In 5s": {"electrons_per_atom": 1.3, "centre_eV": -5.82, "lower_mark_eV": -9.1, "upper_mark_eV": -1.1}, "In 5p": {"electrons_per_atom": 2.5, "centre_eV": -3.66, "lower_mark_eV": -7.7, "upper_mark_eV": -0.7}}, "states_at_the_fermi_level_per_eV_per_atom": 0.23, "mean_states_per_eV_per_atom_in_ranges_from_the_fermi_level": {"−1.5 to 0 eV": 0.27, "−0.3 to 0 eV": 0.23, "0 to 0.3 eV": 0.22, "0 to 1.5 eV": 0.23}, "shares_at_the_fermi_level_percent": {"In 5p": 14, "Ag 4d": 7, "In 5s": 6, "Zn 3d": 1, "the rest": 72}, "states_at_the_fermi_level_per_eV_per_atom_of_its_element": {"Ag 4d": 0.034, "Zn 3d": 0.004, "In 5s": 0.15, "In 5p": 0.31}}, "ground_state": {"method": "r²SCAN", "program": "our DFT code", "energy_above_hull_meV_per_atom": 31, "magnetic_order": "none"}, "notes_on_the_results": {"notes": ["Within 1.5 eV of the Fermi level the density of states, per eV and atom and averaged over about 0.1 eV, is highest (0.30) at the lower end of that range. Within 1.5 eV of the Fermi level it is lowest (0.20) at +0.45 eV.", "The rest of the states lies in shells that aren't named, such as most elements' outer s, or in no orbital, as between the atoms. At the Fermi level it is so large that the named shells are a poor description. Most metals' empty p shells aren't projected on, so their neighbours' counts and shares take in part of that weight."]}, "run_times": {"this_property": ["Our DFT code, r²SCAN single point with density of states (10 atoms, 363 k-points, 1,764-point k-mesh for the density of states): 18 s on 16 vCPUs (AMD EPYC)."]}}